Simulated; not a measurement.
{"material": "amorphous Ge₃₉As₂₉Te₃₂", "nominal_atomic_percent": {"As": 29.0, "Ge": 39.0, "Te": 32.0}, "how_its_cells_were_made": "A learned potential (a NEP) cooled 6 melts of about 100 atoms (starting temperature 1200 K) at 0.7 K/ps, under 0.3 GPa, and another, PET-MAD, annealed them. VASP, in r²SCAN+rVV10 without spin, then relaxed each glass's atoms and volume at 0 K. The melts were cooled under a load, which was chosen to bring six trial glasses near their measured densities. So fast a quench leaves more disorder than a real glass has, and the composition may really crystallise or unmix.", "cell": "Number 1 of 6. One cell's values scatter about the glass's.", "atoms_in_the_cell": {"As": 28, "Ge": 38, "Te": 31}, "structure": {"method": "A learned potential's quench, last relaxed in r²SCAN+rVV10 by our DFT code.", "cubic_cell_side_angstrom": 13.985, "positions_angstrom": {"As": [[6.3, 5.95, 11.4], [4.72, 12.2, 4.36], [7.92, 12.81, 2.65], [2.6, 12.93, 0.7], [4.55, 1.17, 1.95], [5.22, 4.47, 0.04], [7.87, 3.26, 2.96], [5.51, 3.83, 10.43], [5.49, 7.35, 6.22], [9.69, 3.34, 1.3], [9.19, 4.04, 8.9], [13.05, 0.44, 13.72], [0.89, 11.6, 13.51], [10.7, 1.88, 11.86], [4.66, 8.09, 3.95], [5.55, 0.21, 11.96], [6.45, 9.36, 9.53], [4.18, 5.06, 2.21], [0.18, 12.65, 3.43], [3.64, 2.92, 3.45], [5.84, 11.75, 12.25], [8.49, 2.93, 12.2], [7.57, 2.51, 9.94], [3.6, 6.45, 7.63], [7.36, 10.53, 1.88], [11.89, 8.1, 9.71], [5.31, 11.4, 0.71], [12.21, 2.76, 13.61]], "Ge": [[4.59, 11.79, 6.85], [7.3, 1.21, 13.45], [6.06, 0.26, 3.69], [2.26, 11.6, 4.33], [3.12, 0.35, 12.69], [3.0, 1.1, 5.83], [6.7, 6.47, 0.46], [6.14, 0.98, 6.21], [5.61, 9.55, 7.23], [13.97, 3.09, 11.77], [8.26, 11.82, 12.65], [13.61, 0.79, 10.71], [11.41, 3.7, 10.2], [0.07, 4.69, 5.39], [11.19, 13.52, 1.11], [11.43, 8.98, 13.48], [0.02, 10.85, 1.76], [8.37, 12.16, 8.11], [0.68, 3.93, 7.87], [8.81, 13.49, 0.43], [0.75, 0.31, 1.6], [2.43, 9.02, 4.71], [6.32, 2.61, 1.15], [8.54, 5.9, 10.35], [4.74, 4.26, 8.08], [2.17, 9.54, 12.98], [4.86, 7.46, 9.83], [0.62, 7.87, 10.21], [13.45, 7.43, 5.27], [11.85, 12.84, 10.3], [9.82, 12.68, 4.52], [9.05, 5.56, 0.34], [5.97, 10.13, 3.84], [11.23, 4.55, 2.82], [1.29, 2.46, 2.76], [9.96, 9.82, 10.02], [9.79, 6.39, 6.21], [12.26, 9.58, 7.71]], "Te": [[11.84, 6.07, 7.98], [4.19, 9.01, 0.56], [6.43, 3.68, 6.22], [7.71, 10.27, 5.78], [9.13, 13.29, 10.58], [11.34, 10.86, 1.63], [8.41, 7.86, 8.58], [11.17, 0.76, 3.39], [8.82, 0.38, 6.48], [2.25, 2.73, 13.24], [10.81, 3.97, 5.28], [2.6, 5.58, 5.09], [5.78, 13.05, 8.76], [0.76, 8.99, 7.06], [6.69, 5.68, 3.11], [0.56, 7.52, 12.98], [10.36, 6.97, 2.23], [2.89, 2.34, 8.26], [12.8, 1.96, 8.41], [8.83, 9.26, 12.54], [2.05, 12.6, 6.85], [3.2, 9.61, 10.56], [1.3, 5.21, 10.11], [13.9, 4.7, 2.27], [1.9, 13.34, 10.53], [0.44, 1.82, 5.17], [11.85, 12.18, 7.68], [10.52, 6.15, 12.17], [12.5, 10.58, 11.49], [11.1, 8.83, 5.41], [0.63, 8.43, 2.76]]}}, "density": {"method": "The volume that VASP's r²SCAN+rVV10 gave after the learned potential's quench.", "known_error": "It was about 4% under the measured density in 32 chalcogenide glasses and films.", "g_per_cm3": 5.35}, "thermal_conductivity": {"method": "Calculated by the harmonic theory of Allen and Feldman, in r²SCAN+rVV10 without spin, by our plane-wave PAW DFT code. That relaxed the cell's atoms again at its volume, to 0.003 eV/Å, and found its force constants by perturbation theory, at 300 eV and Γ. They were interpolated to 4×4×4 wavevectors. The long-ranged forces of the Born charges are left out in this cell, and the levels there are smeared by 0.05 eV. A mode's diffusivity sums its couplings to the others by the heat flux, and we gave that sum's delta function a Gaussian's standard deviation of 0.41 meV, which is four spacings of the lower half of the modes. The modes have Bose–Einstein statistics, and the structure is frozen at every temperature. Anharmonicity, the long free paths of sound waves, any electrons' heat and a film's interfaces are left out.", "known_error": "It usually reads low, and it failed its check on changes. For about 35 chalcogenide glasses and films at room temperature, it gave a median of about 0.75 of the measured value, and 0.6 to 1.15 for eight in ten. Most bulk selenides read about 0.7, as did Ge₂Sb₂Te₅, the best-measured film, while one laboratory's films and two Te-rich glasses mostly read high. It followed the changes among bulk Ge–Ga–Se glasses, but among like tellurides it did worse than assuming none. Other temperatures are unchecked, and many such glasses soften or crystallise below 600 K.", "at_300_k_w_per_m_k": 0.171, "along_x_y_and_z_at_300_k_w_per_m_k": [0.187, 0.157, 0.169], "by_temperature_w_per_m_k": {"100 K": 0.155, "150 K": 0.164, "200 K": 0.168, "250 K": 0.17, "300 K": 0.171, "400 K": 0.172, "500 K": 0.173, "600 K": 0.173}, "notes_on_the_results": {"cautions": ["Its response to a field was very uneven, or off by over 10% by the program's estimate, so it was run again without the field."]}}, "run_times": ["r²SCAN+rVV10 relaxation, perturbation theory with a field and Allen–Feldman sums in our DFT code (97 atoms): 975 s on 16 vCPUs (AMD EPYC).", "r²SCAN+rVV10 relaxation, perturbation theory and Allen–Feldman sums in our DFT code (97 atoms): 820 s on 16 vCPUs (AMD EPYC)."]}